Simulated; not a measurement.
{"formula": "GdCdGa", "space_group": "P-62m", "property": "relaxed structure and formation energy", "method": {"name": "r²SCAN", "program": "dft", "known_error": "On alloys and other crystals with few anions or none in our tests, it missed measured formation enthalpies by 0.05 eV per atom and volumes by 1.5% on average. Its competing phases and elements may have used one too. Put on one zero, their energies agreed within 0.13 meV per atom in nine of ten, but about one magnetic run in fifty ended in another state."}, "notes": ["A learned potential took the relaxation's first steps, and DFT finished it. No distortion of lower symmetry was looked for, except any that an order of spins or orbitals brings, so the crystal may be unstable against one.", "The hull is built from a list of measured and predicted phases of these elements, in the same method. Most of those were relaxed by a learned potential and then loosely by DFT, which in a few left the potential's cell as it was.", "The states at the Fermi level are averaged over about 0.1 eV.", "A label such as Ga1 counts that element's sites, in the structure's order.", "The formation energy is relative to ferromagnetic hcp Gd, hcp Cd and α-Ga.", "r²SCAN can choose the wrong magnetic order in a metal."], "caution": "Some of these results are doubtful; see the notes after them.", "values": {"formation_energy_eV_per_atom": -0.569, "energy_above_hull_meV_per_atom": 0, "cohesive_energy_eV_per_atom": 3.21, "band_gap_eV": 0.0, "states_at_fermi_level_per_eV_per_atom": 0.12, "unenhanced_sommerfeld_coefficient_mJ_per_K2_per_mol_of_atoms": 0.28, "density_g_per_cm3": 8.36, "volume_Å3_per_atom": 22.47, "magnetic_order": "antiferromagnetic", "kind_of_order_is_decided_in_this_method": false, "net_moment_μB_per_formula_unit": 0.0, "dimensions_of_bonding": 3, "is_polar": false, "nearest_neighbours_Å": {"Cd–Ga": 2.79, "Gd–Ga": 3.07}, "neighbours": {"Gd": "5 Ga (1 at 3.07 and 4 at 3.10 Å), 6 Cd (2 at 3.26 and 4 at 3.47 Å) and 4 Gd at 3.77 Å", "Cd": "4 Ga (2 at 2.79 and 2 at 2.85 Å), 2 Cd at 3.13 Å and 6 Gd (2 at 3.26 and 4 at 3.47 Å)", "Ga1": "6 Cd at 2.85 Å and 3 Gd at 3.07 Å", "Ga2": "3 Cd at 2.79 Å and 6 Gd at 3.10 Å"}, "lowest_mixture_of_other_formulas": [{"formula": "GdCd2", "space_group": "P6/mmm", "share_of_atoms": 0.5, "formation_energy_eV_per_atom": -0.369, "structure_is_from": "the Materials Project"}, {"formula": "GdGa2", "space_group": "P6/mmm", "share_of_atoms": 0.5, "formation_energy_eV_per_atom": -0.743, "structure_is_from": "the Materials Project"}], "energy_above_that_mixture_meV_per_atom": -13}, "structure": {"cell": {"a": 7.276, "c": 4.411}, "sites": [["Gd", "3f", 0.4223, 0, 0], ["Cd", "3g", 0.7519, 0, 0.5], ["Ga", "1a", 0, 0, 0], ["Ga", "2d", "1/3", "2/3", 0.5]], "relaxed_in": "r²SCAN", "before_relaxation": {"source": "a calculated one from the Open Quantum Materials Database", "space_group": "P-62m", "cell": {"a": 7.28, "c": 4.436}, "sites": [["Gd", "3f", 0.425, 0, 0], ["Cd", "3g", 0.7521, 0, 0.5], ["Ga", "1a", 0, 0, 0], ["Ga", "2d", "1/3", "2/3", 0.5]]}}, "notes_on_the_results": {"notes": ["Learned potentials relaxed some other structures of this formula and put them higher, and DFT didn't calculate them, so one may still be lower. The nearest is in space group P6_3/mmc, and is estimated to lie about 40 meV per atom higher.", "The relaxed crystal is itself among the listed phases, one built by analogy with a form of SmCdGa.", "The magnetic order is undecided, since the lowest states are too close to rank with confidence.", "It has no gap, as the valence and conduction bands overlap, by at least 0.35 eV."]}, "run_times": {"relaxation_and_ground_state": ["r²SCAN single point, 5 runs (9 atoms, spin-polarised): from 20 s (80 k-points) to 64 s (528 k-points) on 4 vCPUs (AMD EPYC), summing to 3.6 min.", "r²SCAN single point, 11 runs (spin-polarised): from 17 s (18 atoms, 180 k-points, light settings) to 50 s (18 atoms, 264 k-points) on 16 vCPUs (AMD EPYC), summing to 5.7 min.", "r²SCAN relaxation, 3 runs (spin-polarised): from 17 s (9 atoms, 225 k-points, 5 steps) to 96 s (18 atoms, 264 k-points, 4 steps) on 16 vCPUs (AMD EPYC), summing to 2.7 min.", "r²SCAN single point with band energies, 3 runs (18 atoms, 264 k-points, spin-polarised): from 65 s (bands at 14 k-points) to 2.4 min (bands at 127 k-points) on 16 vCPUs (AMD EPYC), summing to 4.5 min.", "Together these used 3.7 vCPU-hours."]}}